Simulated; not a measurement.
{"formula": "Hf3Zr", "space_group": "P6_3/mmc", "property": "plasma frequency and Fermi velocity", "method": {"name": "r²SCAN", "program": "The DFT code and BoltzTraP2 26.3.1", "known_error": "In our tests on 28 metals, its plasma frequencies missed the measured ones by 13% in the median and were mostly too high, most of all in the magnets Fe and FeSn, at 1.7 and 2.6 times the measured."}, "notes": ["BoltzTraP2 interpolated the bands from 616 irreducible k-points. The sums over the Fermi surface are at 300 K, without spin–orbit coupling. The plasma frequency is Drude's, unscreened. All electrons are taken to have one mean free path λ, which isn't calculated. Correlations that make electrons heavier are left out."], "structure": {"cell": {"a": 6.419, "c": 5.074}, "sites": [["Hf", "6h", 0.834, 0.668, 0.25], ["Zr", "2c", "1/3", "2/3", 0.25]], "relaxed_in": "r²SCAN", "starting_structure": "a calculated one from the Alexandria database"}, "values": {"plasma_frequency_eV": 4.04, "rms_fermi_velocity_1e5_m_per_s": 4.79, "resistivity_times_mean_free_path_1e-16_ohm_m2": 15.0, "lowest_plasma_frequency_eV": 3.91, "highest_plasma_frequency_eV": 4.3, "resistivity_times_mean_free_path_along_best_axis_1e-16_ohm_m2": 12.5, "resistivity_times_mean_free_path_along_worst_axis_1e-16_ohm_m2": 16.6}, "ground_state": {"method": "r²SCAN", "program": "dft", "energy_above_hull_meV_per_atom": 17, "magnetic_order": "none"}, "notes_on_the_results": {"notes": ["The plasma frequency is 3.91 eV in the ab plane and 4.30 along c, with a root mean square of 4.04. On their own k-mesh, these sums have 0.62 states per eV and atom at the Fermi level.", "The resistivity times λ is 16.6 × 10⁻¹⁶ Ω m² in the ab plane and 12.5 along c, with a harmonic mean of 15.0."]}, "run_times": {"this_property": ["r²SCAN single point with band energies, 2 runs (8 atoms, 288 k-points): 25 s (bands at 50 k-points) and 33 s (bands at 98 k-points) on 4 vCPUs (Intel Xeon).", "r²SCAN single point with band energies, 5 runs (8 atoms, 288 k-points): from 11 s (bands at 616 k-points) to 28 s (bands at 320 k-points) on 16 vCPUs, summing to 94 s.", "BoltzTraP2, band interpolation and Boltzmann transport, 4 runs (8 atoms): from 8 s (9 bands, 50 irreducible k-points) to 13 s (10 bands, 616 irreducible k-points) on 4 vCPUs (AMD EPYC), summing to 38 s.", "Together these used 31 vCPU-minutes."]}}